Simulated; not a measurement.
{"formula": "CoNiB", "space_group": "Fmmm", "property": "magnetic ground state among collinear orders", "method": {"name": "r²SCAN", "program": "dft", "known_error": "On metals of V to Ni other than oxides and halides in our tests, it told rightly whether a magnet has a net moment or is an antiferromagnet in 82 of 96, made strong magnets' net moments 14% too large on average, and gave moments to 13 of 22 that have no magnetic order. Its competing phases and elements may have used any of our builds. Put on one zero, their energies agreed within 0.13 meV per atom in nine of ten, but about one magnetic run in fifty ended in another state."}, "notes": ["The moments are spins alone, and a site's is that within a sphere whose radius is about 0.4 of its atom's shortest bond.", "r²SCAN puts the magnetic metals Cr, Fe and Co too low in energy beside many of their compounds, so one that has been made can seem unstable, most of all where that element is among its competing phases.", "Plain r²SCAN's moments in the antiferromagnetic metals that we tested were about right where the measured ones are large, but 1 to 2 μB too high where those are about 2 μB or less. Plain r²SCAN also gives moments, small or large, to many metals that have no magnetic order."], "caution": "Some of these results are doubtful; see the notes after them.", "values": {"magnetic_order": "antiferromagnetic", "kind_of_order_is_decided_in_this_method": true, "net_moment_μB_per_formula_unit": 0.0, "site_moments_μB": {"Co": [1.48, -1.48], "Ni": [0.12, -0.12]}, "list_of_orders": [{"order": "the ground state's order (spins opposed in none of the Co–Co pairs at 2.34 Å, none at 2.38 Å and all at 3.72 Å)", "energy_meV_per_magnetic_atom": -43}, {"order": "parallel spins", "energy_meV_per_magnetic_atom": 0}, {"order": "spins opposed in none of the Co–Co pairs at 2.34 Å, half at 2.38 Å and half at 3.72 Å", "energy_meV_per_magnetic_atom": 39}, {"order": "spins opposed in all of the Co–Co pairs at 2.34 Å, none at 2.38 Å and all at 3.72 Å", "energy_meV_per_magnetic_atom": 45}]}, "structure": {"cell": {"a": 4.196, "b": 7.092, "c": 6.925}, "sites": [["Co", "8i", 0, 0, 0.169], ["Ni", "8h", 0, 0.3329, 0], ["B", "8f", 0.25, 0.25, 0.25]], "relaxed_in": "r²SCAN", "starting_structure": "a calculated one, made by putting other elements into a structure from the Materials Project or the Crystallography Open Database and relaxing it with the learned potential PET-OMat"}, "ground_state": {"method": "r²SCAN", "program": "dft", "energy_above_hull_meV_per_atom": 20}, "notes_on_the_results": {"notes": ["By their coarse meshes of k-points, the list's energies can be several meV off.", "Spins are parallel out to 2.38 Å, and opposed in all of the Co–Co pairs at 3.72 Å and in none at 4.05 Å. The spins form alternating (010) layers, 3.5 Å apart.", "This is the lowest state found from 12 collinear starts. The list's distances and energies, per Co, are from rougher runs with fewer k-points, on the structure relaxed from parallel spins. With the two compared states relaxed and with the full k-points, this state lies 44 meV per Co below parallel spins. The list leaves out further states, from +64 up."]}}